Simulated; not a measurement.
{"formula": "Na3Y3(BO3)4", "space_group": "P6_3mc", "property": "orbital make-up of the electronic states", "method": {"name": "r²SCAN, with Löwdin's projections of the states", "program": "our DFT code", "known_error": "In our tests on 61 crystals, our DFT code and VASP agreed within 0.05 eV on a centre and 1 point on a share nine times in ten, but another choice of orbitals often changes a share by 10 to 60% of itself, and typically moves a centre by 0.1 eV, or by 0.3 for an early metal's d and 0.7 for a metal's p."}, "notes": ["Our DFT code projects the states on free atoms' orbitals, made orthogonal by Löwdin's method, and our own script averages over energy, so counts and shares are approximate.", "A shell's centre is the mean energy of the middle 80% of its filled states, over all its element's atoms, and its marks are the means around their 10% and 90% points. Its count includes its share of the bonds, so a formally empty shell has one too.", "What a shell has below the lowest energy that is counted, as in the 2s bands of N, O and F, is left out, so its count can be short.", "Energies are from the valence-band top, and states are counted down to −12 eV. A shell may have gaps between its marks, so its centre is a mean and needn't be a level. Weight in a distant band can pull a mark far out, and the centre too.", "The shares of the highest filled and the lowest empty state are means over any states that are degenerate with them. Those within 0.3 eV can differ, since a flatter band nearby can outweigh that state.", "The d shell of Y is wide enough to take in part of the neighbours' states, so its weight in the filled states can be too high.", "The remaining notes are on the crystal's structure and ground state.", "The gap in r²SCAN is typically 20 to 30% too narrow, by our tests."], "caution": "Some of these results are doubtful; see the notes after them.", "values": {"filled_shells": {"Y 4d": {"electrons_per_atom": 1.2, "centre_eV": -3.4, "lower_mark_eV": -5.7, "upper_mark_eV": -1.4}, "B 2p": {"electrons_per_atom": 1.0, "centre_eV": -4.43, "lower_mark_eV": -5.2, "upper_mark_eV": -3.4}, "O 2p": {"electrons_per_atom": 5.0, "centre_eV": -2.78, "lower_mark_eV": -5.5, "upper_mark_eV": -0.9}}, "shares_within_0.3_eV_of_the_valence_band_top_percent": {"O 2p": 98, "Y 4d": 1, "the rest": 1}, "shares_within_0.3_eV_of_the_conduction_band_bottom_percent": {"Y 4d": 4, "O 2p": 3, "B 2p": 2, "the rest": 90}, "shares_of_the_highest_filled_state_percent": {"O 2p": 99, "the rest": 1}, "shares_of_the_lowest_empty_state_percent": {"Y 4d": 5, "B 2p": 2, "O 2p": 1, "the rest": 92}}, "structure": {"cell": {"a": 10.187, "c": 6.68}, "sites": [["Na", "6c", 0.1774, 0.8226, 0], ["Y", "6c", 0.4768, 0.5232, 0.3114], ["B", "2b", "1/3", "2/3", 0.9837], ["B", "6c", 0.2018, 0.7982, 0.5319], ["O", "6c", 0.2295, 0.7705, 0.3381], ["O", "6c", 0.4117, 0.5883, 0.986], ["O", "12d", 0.0696, 0.3796, 0.6184]], "relaxed_in": "r²SCAN", "starting_structure": "a measured one from the Crystallography Open Database"}, "ground_state": {"method": "r²SCAN", "program": "our DFT code", "energy_above_hull_meV_per_atom": 12, "magnetic_order": "none"}, "notes_on_the_results": {"notes": ["The rest of the states lies in shells that aren't named, such as most elements' outer s, or in no orbital, as between the atoms. At the conduction-band bottom it is so large that the named shells are a poor description. Most metals' empty p shells aren't projected on, so their neighbours' counts and shares take in part of that weight."]}, "run_times": {"this_property": ["Our DFT code, r²SCAN single point with density of states (44 atoms, 36 k-points, 441-point k-mesh for the density of states): 90 s on 16 vCPUs (AMD EPYC)."]}}